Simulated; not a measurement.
{"formula": "Y5Co2Pt", "space_group": "I4/mcm", "property": "orbital make-up of the electronic states", "method": {"name": "r²SCAN, with Löwdin's projections of the states", "program": "our DFT code", "known_error": "In our tests on 61 crystals, our DFT code and VASP agreed within 0.05 eV on a centre and 1 point on a share nine times in ten, but another choice of orbitals often changes a share by 10 to 60% of itself, and typically moves a centre by 0.1 eV, or by 0.3 for an early metal's d and 0.7 for a metal's p."}, "notes": ["Our DFT code projects the states on free atoms' orbitals, made orthogonal by Löwdin's method, and our own script averages over energy, so counts and shares are approximate.", "A shell's centre is the mean energy of the middle 80% of its filled states, over all its element's atoms, and its marks are the means around their 10% and 90% points. Its count includes its share of the bonds, so a formally empty shell has one too.", "Energies are from the Fermi level, and states are counted down to −12 eV, or −17 for Y 4d. A shell may have gaps between its marks, so its centre is a mean and needn't be a level. Weight in a distant band can pull a mark far out, and the centre too.", "Densities of states are of both spins, and are converged to about 5%, except beside narrow peaks and in dips. Those at the Fermi level are averaged over about 0.1 eV, so beside a steep edge they take in its tail.", "The rest of the states lies in shells that aren't named, such as most elements' outer s, or in no orbital, as between the atoms. Most metals' empty p shells aren't projected on, so their neighbours' counts and shares take in part of that weight.", "The d shell of Y is wide enough to take in part of the neighbours' states, so its weight in the filled states and at the Fermi level can be too high.", "These states are calculated without spin–orbit coupling, which would split Pt 5d.", "The remaining notes are on the crystal's structure and ground state.", "r²SCAN puts the magnetic metals Cr, Fe and Co too low in energy beside many of their compounds, so one that has been made can seem unstable, most of all where that element is among its competing phases.", "r²SCAN can give a metal moments that are too large, or that the real one lacks, and can choose the wrong order."], "caution": "The crystal's structure or ground state is in some doubt; see the notes after the results.", "values": {"filled_shells": {"Y 4d": {"electrons_per_atom": 2.1, "centre_eV": -1.8, "lower_mark_eV": -3.9, "upper_mark_eV": -0.3}, "Co 3d": {"electrons_per_atom": 7.9, "centre_eV": -1.88, "lower_mark_eV": -3.1, "upper_mark_eV": -0.7}, "Pt 5d": {"electrons_per_atom": 9.0, "centre_eV": -3.57, "lower_mark_eV": -3.8, "upper_mark_eV": -2.9}}, "states_at_the_fermi_level_per_eV_per_atom": 0.8, "mean_states_per_eV_per_atom_in_ranges_from_the_fermi_level": {"−1.5 to 0 eV": 0.94, "−0.3 to 0 eV": 0.84, "0 to 0.3 eV": 0.84, "0 to 1.5 eV": 1.15}, "shares_at_the_fermi_level_percent": {"Y 4d": 63, "Co 3d": 17, "Pt 5d": 1, "the rest": 18}, "states_at_the_fermi_level_per_eV_per_atom_of_its_element": {"Y 4d": 0.81, "Co 3d": 0.55, "Pt 5d": 0.093}}, "structure": {"cell": {"a": 7.138, "c": 14.584}, "sites": [["Y", "4c", 0, 0, 0], ["Y", "16l", 0.1773, 0.6773, 0.1424], ["Co", "8h", 0.3919, 0.8919, 0], ["Pt", "4a", 0, 0, 0.25]], "relaxed_in": "r²SCAN", "starting_structure": "a calculated one from the Alexandria database"}, "ground_state": {"method": "r²SCAN", "program": "our DFT code", "energy_above_hull_meV_per_atom": 40, "magnetic_order": "antiferromagnetic"}, "notes_on_the_results": {"notes": ["Within 1.5 eV of the Fermi level the density of states, per eV and atom and averaged over about 0.1 eV, is highest (1.63) at +0.90 eV. Within 1.5 eV of the Fermi level it is lowest (0.61) at −1.35 eV.", "The remaining notes are on the crystal's structure and ground state.", "In its magnetic order, a distortion strains the crystal by up to 1.0%, which is averaged out in the structure that is given."]}, "run_times": {"this_property": ["Our DFT code, r²SCAN single point with density of states (32 atoms, 100 k-points, 448-point k-mesh for the density of states, spin-polarised): 17 min on 16 vCPUs (AMD EPYC)."]}}